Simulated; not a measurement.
{"what": "The passage of one W atom through monolayer 1H-WSe₂ with no defect, at 4% biaxial tension.", "series": ["Metals through monolayer 1H-WSe₂ with no defect, at 4% biaxial tension (the metal changes)", "W through monolayer 1H-WSe₂ with no defect, under biaxial tension (the strain changes)"], "method": "Plane-wave PAW DFT in our DFT code, with a smooth cutoff about 450 eV, Gaussian smearing of 0.01 eV, a dipole correction and a search for lower electronic states at each minimum and top. Structures, and every value that names no other method, are from r²SCAN+rVV10 on Γ alone, at its own lattice constant. The values of HSE06+rVV10, rev-vdW-DF2, RPBE are single points at those structures, and not their own minima or saddles. HSE06's rVV10 has our DFT code's own fitted damping. RPBE has no dispersion. Each value under energies includes the change that r²SCAN+rVV10 gave on a Γ-centred 3×3 k-mesh. The periodic cell is neutral, with one guest, and the sheet free-standing, with no substrate, metal film or field. Energies are static, with no zero-point or thermal terms, and with collinear spin and no spin–orbit coupling.", "search": "The learned potential PET-MAD-S 1.6 proposed the structures: it dropped the atom on up to ten spots of each face (or of one, where they're alike) and put it at 16 random places in the sheet, all within 2.6 Å of the cell's middle, and relaxed 7 ways through, of which 1 had its minima relaxed in DFT. The minima and tops given here were then relaxed in r²SCAN+rVV10, with every atom free and the cell fixed, the tops by a climbing elastic band. The atom was also dropped on any of the usual sites that those lacked, and straight over the potential's best landing, in r²SCAN+rVV10 itself. The path is the lowest over all those hops, which may be joined through copies by symmetry. Hops that looked far lower than the highest weren't climbed. No path was tried on which the atom stays behind in place of one of the sheet's, so a lower route may exist.", "lab_check": "The barriers are unchecked, as we found no measured one for a metal's passage through a known opening. Against related measurements, mostly on supported sheets or bulk crystals, r²SCAN+rVV10 missed two of our marks. Taking a top under the free atom's energy plus 0.3 eV as passable, it gave 4 of 5 reported outcomes (3 of them inferred with DFT's help), but not the only one that was blocked, Au at bilayer silica. For K on graphene it gave a binding 46% (0.46 eV) stronger, and a height just over 7% lower, than those on graphite, against marks of 25% and 7%. It met our marks on 6 bond lengths in graphene's holes (1.2% off on average; 4 are EXAFS fits of N-doped carbon powders) and on adatoms' sites and magnetism (5 of 6 right, but not Co's site).", "known_errors": "The search can miss a lower path or minimum. A second one, with other random starts and twice the effort, moved 5 of 58 random cases' barriers by over 0.1 eV: one down by 0.4 eV (53%), and four up by 8 to 14%. Another learned potential led DFT to a barrier over 0.1 eV lower in 2 of 27 (by 4 to 5%), and to such a deeper minimum in 1 of 28 (by 7% of its binding). Cells about twice as large moved 10 barriers by 0.05 eV on average (1.5% of their mean, but 45% of the smallest), and their binding energies by up to 7%, though the cases that depend most on the k-mesh weren't among them. In 4 cases VASP, on the same structures, differed by up to 0.02 eV in the barrier (at most 8%) and up to 0.13 eV in the binding energy (29% of that one).", "definitions": "A minimum counts if the guest has pulled none of the sheet's atoms from its place, or else only where no other was found. A landing is the lowest such one that an atom dropped from that side relaxed into, which can lie within the sheet, or at which the proposed paths stopped at over 2.2 Å from the middle on that side, if the way from there has the same top. A barrier is the path's top over that landing, so it leaves out the energy to get away again afterwards. The binding energy is the free atom's and the empty sheet's, less that of the deepest minimum that counts, which needn't lie on the path. A height is over the sheet's middle plane, as that lies about the atom. The solid metal is bcc W.", "doubts": ["Some of these results are doubtful; see the notes after them."], "empty_sheet": {"cell": "W27Se54", "unstrained_lattice_constant_A": 3.299, "faces_are_alike": true, "widest_straight_channel_radius_to_the_nuclei_A": 1.98, "cell_moment_muB": {"r²SCAN+rVV10": 0.0, "HSE06+rVV10": 0.0, "rev-vdW-DF2": 0.0, "RPBE": 0.0}, "highest_filled_and_lowest_empty_level_from_the_upper_vacuum_eV": {"r²SCAN+rVV10": [-5.41, -4.29], "HSE06+rVV10": [-5.66, -4.18]}}, "free_atom_moment_muB": {"r²SCAN+rVV10": 6.0, "HSE06+rVV10": 6.0, "rev-vdW-DF2": 6.0, "RPBE": 6.0}, "outcome": "A trap lies on the path, out of which the atom has to climb about 4.0 eV in r²SCAN+rVV10, more than the barrier from above. In r²SCAN+rVV10 the cell's moment is 6 μB at the upper landing and 4 at the top, so the barrier assumes that the spin changes freely on the way. In its deepest minimum the guest has opened a bond of the sheet, and pushed one W 1.6 Å from its site. That minimum still counts, as each atom keeps at least half of its bonds.", "energies": {"barrier_from_above_eV": {"r²SCAN+rVV10": 0.21, "HSE06+rVV10": 0.04, "rev-vdW-DF2": 0.08, "RPBE": 0.22}, "binding_energy_eV": {"r²SCAN+rVV10": 5.13, "HSE06+rVV10": 5.73, "rev-vdW-DF2": 5.39, "RPBE": 4.04}, "top_over_the_free_atom_eV": {"r²SCAN+rVV10": -1.22, "HSE06+rVV10": -1.36, "rev-vdW-DF2": -1.5, "RPBE": -0.58}, "top_over_the_deepest_minimum_eV": {"r²SCAN+rVV10": 3.91, "HSE06+rVV10": 4.37, "rev-vdW-DF2": 3.89, "RPBE": 3.46}, "deepest_minimum_over_the_solid_metal_eV": {"r²SCAN+rVV10": 3.23}, "top_over_the_solid_metal_eV": {"r²SCAN+rVV10": 7.14}}, "agreement": {"barrier_from_above": "The 4 functionals span 0.18 eV (86% of r²SCAN+rVV10's value), and agree on the sign.", "binding_energy": "The 4 functionals span 1.69 eV (33% of r²SCAN+rVV10's value), and agree on the sign.", "top_over_the_free_atom": "The 4 functionals span 0.92 eV (75% of r²SCAN+rVV10's value), and agree on the sign."}, "landing_from_above": {"height_A": 3.06, "nearest_neighbours_A": {"Se": [2.56, 2.56, 2.56], "W": [3.04]}, "guest_hirshfeld_moment_muB": 4.08, "guest_bader_charge_e": 0.46, "largest_move_of_a_sheet_atom_A": 0.14, "cell_moment_muB": {"r²SCAN+rVV10": 6.0, "HSE06+rVV10": 6.0, "rev-vdW-DF2": 6.0, "RPBE": 6.0}, "highest_filled_and_lowest_empty_level_from_the_upper_vacuum_eV": {"r²SCAN+rVV10": [-4.66, -4.37], "HSE06+rVV10": [-4.67, -4.3]}}, "deepest_minimum": {"height_A": -0.0, "nearest_neighbours_A": {"Se": [2.53, 2.53, 2.61, 2.61, 2.71, 2.71], "W": [2.61, 2.62, 2.75]}, "guest_hirshfeld_moment_muB": 0.0, "guest_bader_charge_e": 0.97, "sheet_bonds_opened": ["Se–W from 2.56 to 4.07 Å", "Se–W from 2.56 to 4.07 Å"], "sheet_bonds_made": ["Se–W from 4.28 to 2.71 Å", "Se–W from 4.28 to 2.71 Å"], "largest_move_of_a_sheet_atom_A": 1.57, "cell_moment_muB": {"r²SCAN+rVV10": 0.0, "HSE06+rVV10": 0.0, "rev-vdW-DF2": 0.0, "RPBE": 0.0}, "highest_filled_and_lowest_empty_level_from_the_upper_vacuum_eV": {"r²SCAN+rVV10": [-4.89, -4.36], "HSE06+rVV10": [-5.21, -4.26]}}, "top_of_the_path": {"height_A": 2.8, "nearest_neighbours_A": {"Se": [2.49, 2.49, 2.49], "W": [2.77]}, "guest_hirshfeld_moment_muB": 3.18, "guest_bader_charge_e": 0.67, "largest_move_of_a_sheet_atom_A": 0.2, "cell_moment_muB": {"r²SCAN+rVV10": 4.0, "HSE06+rVV10": 4.0, "rev-vdW-DF2": 4.0, "RPBE": 4.09}, "about_the_moments": "On the finer k-mesh r²SCAN+rVV10 gives the cell 5.78 μB, so these moments, and the splitting of any levels, come partly from the coarser one.", "highest_filled_and_lowest_empty_level_from_the_upper_vacuum_eV": {"r²SCAN+rVV10": [-4.28, -4.21], "HSE06+rVV10": [-4.39, -4.0]}, "energy_of_bending_the_sheet_alone_eV": 0.45}, "path": {"about": "From above to below, in r²SCAN+rVV10, without the finer mesh. Energies count from the landing from above, and the images' include the smearing's entropy.", "steps": [{"minimum_eV": 0.0, "height_A": 3.06, "nearest_neighbours_A": {"Se": [2.56, 2.56, 2.56], "W": [3.04]}}, {"hop": "climbed", "top_eV": 0.19, "images_height_A": [3.06, 2.8, 2.39, 1.3, 0.5, 0.28, 0.04, 0.2, -0.0], "images_eV": [0.0, 0.19, -0.27, -0.95, -2.17, -2.83, -2.55, -3.11, -3.76], "images_cell_moment_muB": [6.0, 4.0, 4.0, 2.0, 0.0, 0.0, 0.0, 0.0, 0.0], "its_dips_relaxed": [{"minimum_eV": -3.76, "height_A": -0.0, "nearest_neighbours_A": {"Se": [2.53, 2.53, 2.61, 2.61, 2.71, 2.71], "W": [2.61, 2.62, 2.75]}}]}, {"minimum_eV": -3.76, "height_A": -0.0, "nearest_neighbours_A": {"Se": [2.53, 2.53, 2.61, 2.61, 2.71, 2.71], "W": [2.61, 2.62, 2.75]}}, {"hop": "a copy of another by symmetry", "top_eV": 0.19, "images_height_A": [0.0, -0.2, -0.04, -0.28, -0.5, -1.3, -2.39, -2.8, -3.06], "images_eV": [-3.76, -3.11, -2.55, -2.83, -2.17, -0.95, -0.27, 0.19, 0.0], "images_cell_moment_muB": [0.0, 0.0, 0.0, 0.0, 0.0, 2.0, 4.0, 4.0, 6.0], "its_dips_relaxed": [{"minimum_eV": -3.76, "height_A": 0.0, "nearest_neighbours_A": {"Se": [2.53, 2.53, 2.61, 2.61, 2.71, 2.71], "W": [2.61, 2.62, 2.75]}}]}, {"minimum_eV": 0.0, "height_A": -3.06, "nearest_neighbours_A": {"Se": [2.56, 2.56, 2.56], "W": [3.04]}}]}, "structures": {"about": "Cartesian positions in Å, from r²SCAN+rVV10, of the guest and of 24 of the sheet's atoms about its way.", "cell": [[15.44, 8.914, 0.0], [-15.44, 8.914, 0.0], [0.0, 0.0, 17.0]], "empty": ["W 5.15 -0.99 0.00", "W 3.43 1.98 0.00", "Se 5.15 0.99 1.62", "Se 5.15 0.99 -1.62", "W 0.00 1.98 0.00", "Se 1.72 0.99 1.62", "Se 1.72 0.99 -1.62", "Se 0.00 3.96 1.62", "Se 0.00 3.96 -1.62", "W 0.00 -3.96 0.00", "Se 1.72 -4.95 1.62", "Se 1.72 -4.95 -1.62", "W -1.72 -0.99 0.00", "Se 0.00 -1.98 1.62", "Se 0.00 -1.98 -1.62", "W 3.43 -3.96 0.00", "W 1.72 -0.99 0.00", "Se 3.43 -1.98 1.62", "Se 3.43 -1.98 -1.62", "Se -3.43 -1.98 1.62", "Se -3.43 -1.98 -1.62", "W -3.43 1.98 0.00", "Se -1.72 0.99 1.62", "Se -1.72 0.99 -1.62"], "landing_from_above": ["W 1.72 -0.99 3.16", "W 5.18 -0.97 0.01", "W 3.47 2.00 0.01", "Se 5.17 1.01 1.63", "Se 5.15 0.99 -1.62", "W -0.03 2.00 0.01", "Se 1.72 1.11 1.69", "Se 1.72 0.97 -1.54", "Se -0.01 3.99 1.62", "Se 0.00 3.96 -1.63", "W 0.00 -4.00 0.01", "Se 1.72 -4.98 1.63", "Se 1.72 -4.96 -1.62", "W -1.75 -0.97 0.01", "Se -0.10 -2.04 1.69", "Se 0.02 -1.97 -1.54", "W 3.43 -4.00 0.01", "W 1.72 -0.99 0.12", "Se 3.53 -2.04 1.69", "Se 3.41 -1.97 -1.54", "Se -3.46 -1.98 1.62", "Se -3.43 -1.98 -1.63", "W -3.44 1.99 -0.01", "Se -1.74 1.01 1.63", "Se -1.72 0.99 -1.62"], "deepest_minimum": ["W 0.33 -0.19 0.00", "W 5.44 -1.29 0.00", "W 3.38 2.40 0.00", "Se 5.00 0.90 1.56", "Se 5.01 0.90 -1.56", "W 0.02 2.40 0.00", "Se 1.70 1.28 1.66", "Se 1.70 1.28 -1.67", "Se -0.01 4.20 1.70", "Se -0.02 4.20 -1.71", "W -0.06 -4.08 0.00", "Se 1.70 -4.97 1.63", "Se 1.70 -4.97 -1.63", "W -2.05 -1.29 0.00", "Se -0.16 -2.08 1.61", "Se -0.16 -2.08 -1.61", "W 3.46 -4.08 0.00", "W 3.07 -0.19 0.00", "Se 3.55 -2.08 1.61", "Se 3.55 -2.08 -1.61", "Se -3.64 -2.13 1.71", "Se -3.64 -2.14 -1.71", "W -3.39 1.92 0.00", "Se -1.61 0.90 1.56", "Se -1.61 0.90 -1.56"], "top_of_the_path": ["W 1.71 -0.99 2.93", "W 5.21 -0.95 0.02", "W 3.50 2.01 0.02", "Se 5.19 1.02 1.65", "Se 5.16 1.00 -1.62", "W -0.07 2.01 0.02", "Se 1.72 1.17 1.70", "Se 1.72 0.97 -1.51", "Se -0.02 4.00 1.62", "Se -0.01 3.96 -1.63", "W 0.01 -4.04 0.02", "Se 1.72 -5.00 1.65", "Se 1.72 -4.97 -1.62", "W -1.78 -0.95 0.02", "Se -0.16 -2.07 1.70", "Se 0.02 -1.97 -1.51", "W 3.43 -4.04 0.02", "W 1.72 -0.99 0.16", "Se 3.59 -2.07 1.70", "Se 3.41 -1.97 -1.51", "Se -3.48 -1.98 1.62", "Se -3.43 -1.97 -1.63", "W -3.44 1.99 0.00", "Se -1.76 1.02 1.65", "Se -1.73 1.00 -1.62"]}, "notes_on_the_results": {"doubts": ["The top is a crossing of two electronic states, and not a smooth saddle. Other functionals would put that crossing elsewhere, so their single points there are probably too low."]}, "run_times": ["relaxation with r²SCAN+rVV10 in our DFT code (3 atoms): 8 s on 8 vCPUs (AMD EPYC).", "starting structures, relaxed by the learned potential PET-MAD-S 1.6 (81 atoms): 47 s on 4 vCPUs (AMD EPYC).", "r²SCAN+rVV10 relaxations in our DFT code, with searches for lower electronic states, 13 runs (81 to 82 atoms): 143 to 974 s each on 16 vCPUs (AMD EPYC, Intel Xeon, Intel Xeon 6975P-C, Intel Xeon Platinum 8488C).", "a search for resting places and paths, by the learned potential PET-MAD-S 1.6 (82 atoms): 702 s on 8 vCPUs (AMD EPYC).", "r²SCAN+rVV10 climbing elastic band in our DFT code, with a search for lower electronic states at its top (82 atoms): 7,320 s on 16 vCPUs (AMD EPYC).", "single points in our DFT code, with searches for lower electronic states, by r²SCAN+rVV10, rev-vdW-DF2, RPBE, 5 runs (1 to 82 atoms): 36 to 1,699 s each on 16 vCPUs (AMD EPYC, Intel Xeon).", "HSE06+rVV10 single point in our DFT code, started from r²SCAN+rVV10's, with searches for lower electronic states, 3 runs (82 atoms): 2,293 to 3,435 s each on 16 vCPUs (AMD EPYC, Intel Xeon).", "single points in our DFT code, with searches for lower electronic states, by r²SCAN+rVV10 (81 atoms): 294 s on 16 vCPUs (Intel Xeon).", "HSE06+rVV10 single point in our DFT code, started from r²SCAN+rVV10's, with searches for lower electronic states, 2 runs (1 to 81 atoms): 16 to 45 s each on one H200.", "r²SCAN+rVV10 relaxation of the solid metal in our DFT code (1 atoms): 9 s on 8 vCPUs (AMD EPYC)."]}